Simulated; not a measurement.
{"formula": "Sr5La3Mn4W4O24", "space_group": "P1", "property": "band gap", "method": {"name": "HSE06, without phonons or spin–orbit coupling", "program": "dft", "known_error": "In our tests on 44 magnetic insulators of 3d metals, HSE06 missed the measured gap, mostly an edge of absorption, by 0.7 eV on average, and was usually too wide."}, "notes": ["Whether the gap is direct is left open, since the calculated cell is nearly 2 copies of a smaller one, whose bands it folds together.", "Spin–orbit coupling, which is left out, may change this gap.", "An atomic sphere holds only a third to three quarters of a 4d or 5d ion's spin.", "The remaining notes are on the crystal's structure and ground state.", "The gap in r²SCAN+U may be too narrow, but a U on Mo or W can also open a gap in a crystal that is really a metal.", "The magnetic orders were compared without spin–orbit coupling, which is strong on W, and can change which is lowest.", "r²SCAN+U can choose the wrong magnetic order, or give one to a crystal that really has none."], "caution": "Some of these results are doubtful; see the notes after them.", "values": {"band_gap_eV": 1.14, "gap_type": null, "least_direct_gap_eV": null, "band_gap_with_spin_orbit_eV": null, "sizes_of_the_largest_moments_within_atomic_spheres_μB": {"Mn": 4.2, "W": 0.36}}, "structure": {"cell": {"a": 8.072, "b": 8.109, "c": 9.86, "alpha": 114.73, "beta": 114.41, "gamma": 89.3}, "sites": [["Sr", "1a", 0, 0, 0], ["Sr", "1a", 0.0115, 0.5012, 0.9958], ["Sr", "1a", 0.2136, 0.7222, 0.499], ["Sr", "1a", 0.5019, 0.504, 0.9933], ["Sr", "1a", 0.7135, 0.2167, 0.4977], ["La", "1a", 0.2207, 0.2074, 0.5009], ["La", "1a", 0.5213, 0.9946, 0.0008], ["La", "1a", 0.7276, 0.7129, 0.5033], ["Mn", "1a", 0.1127, 0.1093, 0.7524], ["Mn", "1a", 0.3641, 0.8571, 0.2491], ["Mn", "1a", 0.6109, 0.6034, 0.7459], ["Mn", "1a", 0.8632, 0.3612, 0.2464], ["W", "1a", 0.1136, 0.6087, 0.7485], ["W", "1a", 0.3599, 0.3587, 0.2465], ["W", "1a", 0.6148, 0.1074, 0.7488], ["W", "1a", 0.862, 0.8576, 0.2485], ["O", "1a", 0.0492, 0.4588, 0.5125], ["O", "1a", 0.0485, 0.8295, 0.7058], ["O", "1a", 0.1096, 0.3735, 0.206], ["O", "1a", 0.1278, 0.8514, 0.2915], ["O", "1a", 0.1683, 0.3787, 0.7746], ["O", "1a", 0.1893, 0.7527, 0.9811], ["O", "1a", 0.2807, 0.1835, 0.0136], ["O", "1a", 0.3572, 0.0541, 0.7015], ["O", "1a", 0.3771, 0.5642, 0.2017], ["O", "1a", 0.3421, 0.1511, 0.2934], ["O", "1a", 0.378, 0.6782, 0.7943], ["O", "1a", 0.4524, 0.5255, 0.4793], ["O", "1a", 0.546, 0.9479, 0.5048], ["O", "1a", 0.5452, 0.3247, 0.6988], ["O", "1a", 0.5988, 0.8817, 0.2067], ["O", "1a", 0.6144, 0.3433, 0.2878], ["O", "1a", 0.6649, 0.8871, 0.7908], ["O", "1a", 0.6786, 0.2508, 0.9906], ["O", "1a", 0.7778, 0.7003, 0.017], ["O", "1a", 0.8483, 0.5535, 0.6988], ["O", "1a", 0.8797, 0.083, 0.2137], ["O", "1a", 0.8403, 0.6411, 0.296], ["O", "1a", 0.8642, 0.1666, 0.7914], ["O", "1a", 0.9531, 0.0184, 0.4849]], "relaxed_in": "r²SCAN+U (U = 1.7 eV on Mn and 3 eV on W)", "starting_structure": "a calculated one from the Materials Project"}, "ground_state": {"method": "r²SCAN+U", "program": "dft", "energy_above_hull_meV_per_atom": 17, "band_gap_eV": 1.23, "band_gap_with_spin_orbit_eV": 1.19, "magnetic_order": "ferrimagnetic", "kind_of_order_is_decided_in_this_method": false}, "notes_on_the_results": {"notes": ["HSE06 can hold up moments and open a false gap in a compound of a 4d or 5d metal that is really a metal, as many ruthenates and molybdates are.", "HSE06 with spin–orbit coupling isn't set up here for magnets. The change that the coupling makes in r²SCAN+U would leave a gap of 1.11 eV, but what it does to this partly filled shell there needn't hold in HSE06.", "The remaining notes are on the crystal's structure and ground state.", "The lowest calculated mixture of competing phases rests on the fitted energy of W, with which that metal's compounds are usually off by 0.1 eV for each of its atoms, and seldom by over 0.3. Alloys and other metal-rich compounds of W are left out in r²SCAN+U, and one of them might lower the mixture.", "The magnetic order is undecided, since the lowest states are too close to rank with confidence.", "The gap depends on the order: in r²SCAN+U and on the same k-points, another state, with opposed spins and no net moment, has a gap that is 0.15 eV wider."]}, "run_times": {"this_property": ["HSE06 single point with band energies, 2 runs (40 atoms, 3×3×3 k-mesh, bands at 9 k-points, spin-polarised): 3.4 to 3.6 min each on 32 vCPUs (AMD EPYC).", "PBEsol+U single point, 2 runs (40 atoms, 8 k-points, spin-polarised): 47 to 52 s each on 4 vCPUs (AMD EPYC).", "PBEsol+U search for the lowest filling of the orbitals (40 atoms, 8 k-points, spin-polarised, light settings): 5.4 min on 16 vCPUs (AMD EPYC).", "Together these used 5.3 vCPU-hours."]}}